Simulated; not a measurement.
{"formula": "C16H24CoN6O12", "space_group": "P-1", "property": "relaxed structure and formation energy", "method": {"name": "r²SCAN+rVV10", "program": "dft", "known_error": "On molecular and organic crystals with hydrogen in our tests, none with a Hubbard U, it put 14 formation energies 0.1 eV per atom below their measured enthalpies, and made volumes 5% too small, on average. Its competing phases and elements may have used any of our builds. Put on one zero, their energies agreed within 0.13 meV per atom in nine of ten, but about one magnetic run in fifty ended in another state."}, "notes": ["The hull is built from a list of measured and predicted phases of these elements, in the same method. Most of those were relaxed by a learned potential and then loosely by DFT, which in a few left the potential's cell as it was.", "In our tests the cohesive energies of 22 transition metals missed by 0.4 eV per atom on average, and a compound carries its elements' errors in proportion.", "The formation energy leaves out zero-point energy, which matters with so much hydrogen, and in our tests those of compounds rich in N–H bonds lay 0.06 to 0.19 eV per atom below their measured enthalpies.", "The cohesive energy is relative to free atoms, and not to free molecules.", "An organic compound can lie far above the hull and still keep, since its bonds change only over high barriers.", "The groups are judged by their atoms' distances, and leave out bonds to metals.", "A label such as N1 counts that element's sites, in the structure's order.", "The formation energy is relative to N₂ molecules, H₂ molecules, ferromagnetic fcc Co (lower in r²SCAN+rVV10 than its usual form), graphite and O₂ molecules.", "Our list of phases has no other structure of this formula, so none was compared.", "Without a U, the gap in r²SCAN+rVV10 of a compound with moments on an open d shell can be several times too narrow.", "r²SCAN+rVV10 can choose the wrong magnetic order, or give one to a crystal that really has none."], "caution": "Some of these results are doubtful; see the notes after them.", "values": {"formation_energy_eV_per_atom": -0.55, "energy_above_hull_meV_per_atom": 147, "cohesive_energy_eV_per_atom": 4.74, "band_gap_eV": 2.01, "gap_is_direct": true, "least_direct_gap_eV": 2.01, "density_g_per_cm3": 1.76, "volume_Å3_per_atom": 8.83, "magnetic_order": "ferromagnetic", "kind_of_order_is_decided_in_this_method": false, "net_moment_μB_per_formula_unit": 3.0, "covalent_groups_of_non_metals_per_formula_unit": {"C5H3N2O4": 2, "C3H7NO": 2, "H2O": 2}, "dimensions_of_bonding": 0, "is_polar": false, "nearest_neighbours_Å": {"H–O": 0.98, "N–H": 1.03, "H–C": 1.08, "C–O": 1.24, "N–C": 1.32, "Co–O": 2.06}, "neighbours": {"N1": "2 C at 1.32 and 1.37 Å (106° apart) and 1 Co at 2.07 Å", "N2": "3 C (1 at 1.33 and 2 at 1.45 Å)", "N3": "1 H at 1.03 Å and 2 C at 1.35 and 1.36 Å (C–N–C 108°)", "H1, H3, H4, H7, H8, H9, H10 and H12": "1 C at 1.08 to 1.10 Å", "H2": "2 O at 1.08 and 1.38 Å (176° apart)", "H5 and H6": "1 O at 0.98 to 0.99 Å, facing 1 O at 1.67 to 1.74 Å (O–H···O 168 to 170°)", "H11": "1 N at 1.03 Å, facing 1 O at 1.79 Å (N–H···O 157°)", "Co": "4 O (2 at 2.06 and 2 at 2.14 Å) and 2 N at 2.07 Å [CoO₄N₂ octahedron, angles 79 to 101°]", "C1 and C5": "1 N at 1.36 to 1.37 Å and 2 C at 1.38 to 1.48 Å", "C2 and C4": "2 O at 1.24 to 1.30 Å (122 to 125° apart) and 1 C at 1.46 to 1.48 Å", "C3 and C7": "3 H at 1.09 Å and 1 N at 1.45 Å", "C6": "1 H at 1.08 Å and 2 N at 1.32 and 1.35 Å (N–C–N 111°)", "C8": "1 H at 1.10 Å, 1 O at 1.24 Å and 1 N at 1.33 Å (O–C–N 125°)", "O1": "1 C at 1.27 Å and 1 H at 1.38 Å", "O2": "2 H at 0.98 and 0.99 Å (109° apart) and 1 Co at 2.06 Å", "O3": "1 C at 1.24 Å and 1 Co at 2.14 Å (C–O–Co 114°)", "O4": "1 H at 1.08 Å and 1 C at 1.30 Å", "O5 and O6": "1 C at 1.24 to 1.25 Å"}, "lowest_mixture_of_other_formulas": [{"formula": "(NH4)4(CO3)(HCO3)2·H2O", "space_group": "Fmm2", "share_of_atoms": 0.418, "formation_energy_eV_per_atom": -0.915, "structure_is_from": "the Materials Project"}, {"formula": "NH4CH2O2N", "space_group": "Ibam", "share_of_atoms": 0.28, "formation_energy_eV_per_atom": -0.731, "structure_is_from": "the Materials Project"}, {"formula": "C", "share_of_atoms": 0.206}, {"formula": "NH4HCO3", "space_group": "Pccn", "share_of_atoms": 0.057, "formation_energy_eV_per_atom": -0.965, "structure_is_from": "the Materials Project"}, {"formula": "Co3O4", "space_group": "Fd-3m", "share_of_atoms": 0.04, "formation_energy_eV_per_atom": -1.409, "structure_is_from": "the Materials Project"}], "energy_above_that_mixture_meV_per_atom": 147}, "structure": {"cell": {"a": 6.742, "b": 8.709, "c": 9.162, "alpha": 86.03, "beta": 76.21, "gamma": 90.68}, "sites": [["N", "2i", 0.1722, 0.0039, 0.1589], ["N", "2i", 0.3233, 0.4585, 0.2161], ["N", "2i", 0.3673, 1, 0.3197], ["H", "2i", 0.019, 0.5228, 0.2692], ["H", "2i", 0.0997, 0.7479, 0.5442], ["H", "2i", 0.103, 0.4408, 0.0921], ["H", "2i", 0.1769, 0.6327, 0.1153], ["H", "2i", 0.2079, 0.1946, 0.7794], ["H", "2i", 0.2449, 0.2497, 0.9349], ["H", "2i", 0.2535, 0.504, 0.4435], ["H", "2i", 0.4032, 0.6499, 0.3194], ["H", "2i", 0.4434, 0.874, 0.1203], ["H", "2i", 0.4169, 0.6661, 0.8218], ["H", "2i", 0.4844, 0.9687, 0.3689], ["H", "2i", 0.484, 0.5261, 0.6384], ["Co", "1a", 0, 0, 0], ["C", "2i", 0.0877, 0.0928, 0.2735], ["C", "2i", 0.1062, 0.8367, 0.7315], ["C", "2i", 0.1449, 0.5166, 0.1702], ["C", "2i", 0.183, 0.1688, 0.5175], ["C", "2i", 0.2088, 0.0916, 0.3761], ["C", "2i", 0.3409, 0.9494, 0.1895], ["C", "2i", 0.3771, 0.5255, 0.3424], ["C", "2i", 0.4494, 0.3632, 0.1343], ["O", "2i", 0.03, 0.254, 0.5515], ["O", "2i", 0.1477, 0.1981, 0.8882], ["O", "2i", 0.181, 0.8595, 0.8398], ["O", "2i", 0.195, 0.7543, 0.6232], ["O", "2i", 0.3104, 0.1458, 0.5958], ["O", "2i", 0.4242, 0.3074, 0.0188]], "relaxed_in": "r²SCAN+rVV10", "before_relaxation": {"source": "a measured one from the Crystallography Open Database", "space_group": "P-1", "cell": {"a": 6.932, "b": 9.145, "c": 9.305, "alpha": 87.09, "beta": 77.23, "gamma": 87.89}, "sites": [["N", "2i", 0.174, 0.0015, 0.1582], ["N", "2i", 0.328, 0.4522, 0.2082], ["N", "2i", 0.3637, 0.9956, 0.3185], ["H", "2i", 0.0467, 0.5179, 0.2535], ["H", "2i", 0.049, 0.752, 0.505], ["H", "2i", 0.1214, 0.4688, 0.0912], ["H", "2i", 0.1821, 0.6204, 0.1363], ["H", "2i", 0.186, 0.17, 0.803], ["H", "2i", 0.206, 0.228, 0.933], ["H", "2i", 0.2904, 0.4882, 0.4226], ["H", "2i", 0.4105, 0.6103, 0.3204], ["H", "2i", 0.426, 0.8831, 0.131], ["H", "2i", 0.4495, 0.6823, 0.8463], ["H", "2i", 0.46, 0.974, 0.358], ["H", "2i", 0.4879, 0.542, 0.6548], ["Co", "1a", 0, 0, 0], ["C", "2i", 0.0904, 0.0899, 0.2729], ["C", "2i", 0.1018, 0.8361, 0.734], ["C", "2i", 0.1552, 0.5205, 0.169], ["C", "2i", 0.1831, 0.1611, 0.5147], ["C", "2i", 0.2069, 0.0868, 0.3734], ["C", "2i", 0.3386, 0.9468, 0.1897], ["C", "2i", 0.3906, 0.5069, 0.335], ["C", "2i", 0.437, 0.3541, 0.1252], ["O", "2i", 0.032, 0.245, 0.5501], ["O", "2i", 0.1403, 0.1822, 0.8898], ["O", "2i", 0.1743, 0.8581, 0.8416], ["O", "2i", 0.1832, 0.7549, 0.6285], ["O", "2i", 0.3054, 0.137, 0.5916], ["O", "2i", 0.4006, 0.307, 0.0134]]}}, "measured": ["The calculation began from the structure of COD 2204387 (Acta Crystallographica E, 2004, doi:10.1107/S1600536804023311)."], "notes_on_the_results": {"notes": ["DFT reaches this structure both by itself and after a learned potential has taken the relaxation's first steps. No distortion of lower symmetry was looked for, except any that an order of spins or orbitals brings, so the crystal may be unstable against one.", "The lowest orders that were compared lie within 1 meV per magnetic atom of each other, so in this method the crystal would order only below about 10 K, if at all, unless other pairs of spins couple more strongly.", "Its volume ends 9% smaller than in the measured structure from which it began. The calculation leaves out thermal and zero-point expansion.", "The strongest bonds, judged by their lengths, form separate CoC₁₀O₁₀N₄H₁₀ and C₃H₇ON groups, and the shortest contact between those is H–O at 1.67 Å. Between atoms other than H it is O–O at 2.64 Å.", "The magnetic order is undecided, since the lowest states are too close to rank with confidence.", "The band gap is direct, at the zone-boundary point k = (0.5, 0, 0.5). Both edges of the gap belong to the minority spin. The conduction bands are as low at Γ, to within 0.01 eV. Here k is in the reciprocal axes of the conventional cell."]}, "run_times": {"relaxation_and_ground_state": ["The learned potential PET-OMat, first guess at the structure, which DFT may not use (59 atoms): 27 s on 4 vCPUs (AMD EPYC).", "r²SCAN+rVV10 single point, 31 runs: from 8 s (59 atoms, 24 k-points, light settings) to 53 s (59 atoms, 90 k-points, spin-polarised) on 16 vCPUs, summing to 13 min.", "r²SCAN+rVV10 relaxation, 14 runs (spin-polarised): from 11 s (59 atoms, 12 k-points, 2 steps) to 2.7 min (59 atoms, 90 k-points, 7 steps) on 16 vCPUs (AMD EPYC), summing to 17 min.", "r²SCAN+rVV10 single point with band energies, 2 runs (59 atoms, 90 k-points, spin-polarised): 59 s (bands at 56 k-points) and 85 s (bands at 86 k-points) on 16 vCPUs (AMD EPYC).", "Together these used 8.7 vCPU-hours."]}}